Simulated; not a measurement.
{"property": "hyperfine couplings of a paramagnetic defect, as ESR and ENDOR would see them", "host": "wurtzite ZnO", "formula": "ZnO", "defect": "S on a site of O next to a vacancy of Zn", "symbol": "S_O–v_Zn", "charge": 1, "spin_S": "1/2", "method": "Every coupling is calculated by DFT, and not measured, in the plane-wave PAW program VASP 6.6.1 (a patched build), with the tensors as in Szász, Hornos, Marsman and Gali (Phys. Rev. B 88, 075202). Each is under its method's name: the screened hybrid HSE06; DD-PBE0, an unscreened hybrid with a share of 1/ε∞ = 0.229 of exact exchange (with ε∞ from r²SCAN in our DFT code); the meta-GGA r²SCAN; or the GGA PBEsol. With less exact exchange a trapped carrier tends to spread further. The cell has 140 sites, on r²SCAN's lattice from our DFT code, with the Γ point alone, a cutoff of 400 eV and the PAW files O, S_GW and Zn_GW. The starting structure and the spin came from an earlier search over sites, shapes and spins, in r²SCAN and HSE06 in our DFT code. HSE06 relaxed it at that spin, aiming at forces under 0.05 eV/Å. Each method was then made self-consistent at that one structure and spin, from HSE06's orbitals. To show the one k-point's error, which is probably smaller in the hybrids, PBEsol was also run on a 2×2×2 Monkhorst–Pack mesh. The contact term includes VASP's perturbative term for the core's polarisation at O, which VASP finds with a GGA's potential in every method. It leaves out the frozen core's polarisation at S and Zn. The calculation is scalar-relativistic, with no spin–orbit coupling, and so has no g shift and no orbital term. It has no vibrations either. Nuclear spins, moments and abundances are from EasySpin's table, after Stone (IAEA INDC(NDS)-0658 and 0650). For Zn the quadrupole moment is from Stone's later table (INDC(NDS)-0833).", "lab_check": "For nuclei other than transition-metal guests' own, the method passed its check against 73 measured couplings of 45 centres: HSE06's median error in a coupling's size was 7%, with 65 within 30%. DD-PBE0's was 7%, r²SCAN's 10% and PBEsol's 19%. HSE06's median error in 16 measured quadrupole couplings' sizes was 8%, and 58 of 71 centres had the point group of their source's model. Signs weren't checked, and many of the measured values were read from abstracts or from others' tables. Another 8 measured centres have no finished calculation.", "known_error": "In tests in HSE06 on a few centres, the largest coupling of the atom with the most spin changed by up to 7% in a cell twice as large (5 centres, in SiC, AlN, Si₃N₄ and HfO₂), by up to 3% with a higher cutoff and finer grids (9 centres), and by under 1% when relaxed further (10). In the first two of those tests, weaker couplings changed by up to 11% and 6%. All of those were at the Γ point. For five more centres in smaller cells of InGaZnO₄, In₂O₃ and ZnO, three of them at a mean-value point, the higher cutoff and finer grids changed none by over 4%. In narrower gaps the spin reaches further, and the errors are larger: for Se⁺ in Si, in PBEsol, 512 sites on a mesh changed the nearest Si's coupling by about 20%, and a weaker one by over a factor of two. Each PAW file was tested on a few small radicals or free ions, against all-electron X2C in PySCF in the same functional, with the coupling's operator by our own code. Each isotope below has VASP's error in a for the worst test with s-like spin, and for the worst with pure p or d spin, whose a comes from polarisation alone, where there was such a test. Those errors are percentages of the all-electron HSE06 value, and a positive one lies on the side away from zero. With p or d spin, much of r²SCAN's and PBEsol's difference from HSE06 in a is this error in the core's treatment, so b and the atoms' spins compare the functionals more fairly. The field gradients weren't tested in that way. Quadrupole couplings of B, Zn, Ga, Ge and In may be somewhat off. Searching 61 defects again, with three times the random moves, found a lower state at 7 of their 183 stable charges (4%).", "definitions": "Couplings are for H = S·A·I, with the state's whole spin S, and include the sign of the isotope's magnetic moment. The isotropic part a is the contact term. The axial part b is half of the dipolar principal value of largest size, so an axial tensor has a + 2b along its axis and a − b across it. At g = 2, 28.0 MHz splits a line by 1 mT. Vzz is the electric field gradient's principal value of largest size, and η is |Vxx − Vyy|/|Vzz|. In the methods other than HSE06, b and Vzz are from the principal values whose axes lie nearest to HSE06's. An atom's spin is the net spin, in electrons, of all the space that is nearer to it than to any other atom, so a vacancy's is shared among its neighbours. The parts by angular momentum are those within its PAW sphere, which misses much of a diffuse orbital and can take in some of a neighbour's. Places are in Å from the defect's middle. They and the axes are in the Cartesian frame of the primitive cell below. A small v is a vacancy.", "structure_in_HSE06": {"in_words": "One S lies 0.94 Å from a 4-fold site of Zn, with 1 O at 1.63 Å and 2 Zn at 2.42 to 2.69 Å. A 4-fold site of O is empty, 1.19 Å from the S. Of the host's other atoms, these have drawn apart: Zn–O from 1.97 to 2.71 Å.", "atoms_as_element_x_y_z_spin": ["S -0.20 -0.54 0.15 0.47", "O -1.26 -1.73 -0.19 0.09", "Zn -1.55 1.42 0.57 0.01", "Zn 0.20 0.45 -2.32 0.06", "Zn 2.17 1.64 0.62 0.00", "O 0.17 -1.27 2.45 0.28"]}, "spin_on_all_atoms_by_element": {"HSE06": {"O": 0.45, "S": 0.47, "Zn": 0.08}, "DD-PBE0": {"O": 0.45, "S": 0.46, "Zn": 0.09}, "r²SCAN": {"O": 0.47, "S": 0.43, "Zn": 0.1}, "PBEsol": {"O": 0.47, "S": 0.4, "Zn": 0.12}, "PBEsol on the mesh": {"O": 0.47, "S": 0.4, "Zn": 0.13}}, "isotopes": {"³³S": {"I": "3/2", "γ/2π_MHz/T": 3.272, "Q_barn": -0.0678, "natural_abundance_percent": 0.76, "tests_on_radicals": {"with s-like spin": {"all_electron_a_in_HSE06_MHz": 230, "VASP's_error_percent": {"HSE06": 1, "r²SCAN": -3, "PBEsol": 3}}, "with pure p spin": {"all_electron_a_in_HSE06_MHz": 34.3, "VASP's_error_percent": {"HSE06": -1, "r²SCAN": -18, "PBEsol": 18}}, "VASP's_error_in_b_in_HSE06_percent": 0}}, "¹⁷O": {"I": "5/2", "γ/2π_MHz/T": -5.774, "Q_barn": -0.0256, "natural_abundance_percent": 0.038, "tests_on_radicals": {"with s-like spin": {"all_electron_a_in_HSE06_MHz": -275, "VASP's_error_percent": {"HSE06": 3, "r²SCAN": 15, "PBEsol": 6}}, "with pure p spin": {"all_electron_a_in_HSE06_MHz": -58.8, "VASP's_error_percent": {"HSE06": 5, "r²SCAN": 69, "PBEsol": 19}}, "VASP's_error_in_b_in_HSE06_percent": 2}}, "⁶⁷Zn": {"I": "5/2", "γ/2π_MHz/T": 2.669, "Q_barn": 0.122, "natural_abundance_percent": 4.1, "tests_on_radicals": {"with s-like spin": {"all_electron_a_in_HSE06_MHz": 577, "VASP's_error_percent": {"HSE06": -2, "r²SCAN": -1, "PBEsol": 0}}, "VASP's_error_in_b_in_HSE06_percent": 3}}}, "about_the_shells": "No symmetry was imposed on the runs. The approximate point group has those of the crystal's operations that keep the nearby atoms within 0.07 Å (0.2 Å in a flexible network, if its bonds match), and the main spins and their couplings within 15%, in HSE06 or on a mesh if one was run. Spins and tensors are averaged over it, since the supercell and its k-point often have less symmetry than the defect. Where they split like nuclei by more than that, the group found is too low. A shell is the nuclei of one element that lie about as far from the defect's middle and whose principal values match within about 5% of the largest, by symmetry or by chance. Its values are their mean, and its place, neighbours and axis are those of one of them. Only the defect's own atoms, those with the most spin and the most strongly coupled are given, and none that lies nearly as close to the defect's image in the next cell. The values are for one frozen structure, whose spin can be gathered on fewer atoms than ESR finds. A real centre that hops or tunnels between like distortions shows their average, and one on another of the host's sites may differ.", "approximate_point_group": "C1", "shells": [{"nucleus": "³³S", "count": 1, "role": "the defect's own and the one with the most spin in HSE06", "place_Å": "-0.20 -0.54 0.15", "neighbours": "1 O at 1.63 Å and 2 Zn at 2.42 to 2.69 Å", "spin_on_each_atom": {"HSE06": 0.465, "DD-PBE0": 0.463, "r²SCAN": 0.433, "PBEsol": 0.403, "PBEsol on the mesh": 0.4}, "spin_in_its_sphere_in_HSE06": {"s": 0.026, "p": 0.3, "d": 0.004}, "isotropic_a_MHz": {"HSE06": 101, "DD-PBE0": 97.8, "r²SCAN": 116, "PBEsol": 84.4, "PBEsol on the mesh": 84.8}, "axial_b_MHz": {"HSE06": 51.2, "DD-PBE0": 50.9, "r²SCAN": 47.0, "PBEsol": 43.3, "PBEsol on the mesh": 42.9}, "principal_values_in_HSE06_MHz": [203, 51.6, 47.6], "axis_of_b_in_HSE06": "0.31 -0.30 0.90", "quadrupole_coupling_eQVzz/h_MHz": {"HSE06": 45.3, "DD-PBE0": 45.1, "r²SCAN": 42.7, "PBEsol": 41.5, "PBEsol on the mesh": 41.0}, "η_in_HSE06": 0.75}, {"nucleus": "¹⁷O", "count": 1, "place_Å": "0.17 -1.27 2.45", "from_the_nearest_atom_with_the_most_spin_Å": 2.44, "neighbours": "3 Zn at 1.94 to 1.96 Å", "spin_on_each_atom": {"HSE06": 0.282, "DD-PBE0": 0.28, "r²SCAN": 0.273, "PBEsol": 0.245, "PBEsol on the mesh": 0.243}, "spin_in_its_sphere_in_HSE06": {"s": 0.014, "p": 0.243}, "isotropic_a_MHz": {"HSE06": -106, "DD-PBE0": -104, "r²SCAN": -109, "PBEsol": -80.3, "PBEsol on the mesh": -79.3}, "core's_part_of_a_in_HSE06_MHz": 38.9, "axial_b_MHz": {"HSE06": -45.5, "DD-PBE0": -45.1, "r²SCAN": -43.6, "PBEsol": -37.5, "PBEsol on the mesh": -37.1}, "principal_values_in_HSE06_MHz": [-197, -60.9, -60.9], "axis_of_b_in_HSE06": "0.04 -0.33 0.94", "quadrupole_coupling_eQVzz/h_MHz": {"HSE06": -3.08, "DD-PBE0": -3.02, "r²SCAN": -2.81, "PBEsol": -2.35, "PBEsol on the mesh": -2.28}, "η_in_HSE06": 0.21}, {"nucleus": "¹⁷O", "count": 1, "place_Å": "-1.26 -1.73 -0.19", "from_the_nearest_atom_with_the_most_spin_Å": 1.63, "neighbours": "1 S at 1.63 Å and 2 Zn at 2.09 to 2.14 Å", "spin_on_each_atom": {"HSE06": 0.086, "DD-PBE0": 0.087, "r²SCAN": 0.088, "PBEsol": 0.092, "PBEsol on the mesh": 0.093}, "spin_in_its_sphere_in_HSE06": {"s": 0.002, "p": 0.071}, "isotropic_a_MHz": {"HSE06": -10.0, "DD-PBE0": -9.53, "r²SCAN": -14.7, "PBEsol": -5.33, "PBEsol on the mesh": -5.18}, "core's_part_of_a_in_HSE06_MHz": 12.7, "axial_b_MHz": {"HSE06": -16.3, "DD-PBE0": -16.4, "r²SCAN": -16.0, "PBEsol": -16.0, "PBEsol on the mesh": -16.3}, "principal_values_in_HSE06_MHz": [-42.7, 7.3, 5.28], "axis_of_b_in_HSE06": "0.27 -0.41 0.87", "quadrupole_coupling_eQVzz/h_MHz": {"HSE06": -10.5, "DD-PBE0": -10.5, "r²SCAN": -10.3, "PBEsol": -9.55, "PBEsol on the mesh": -9.5}, "η_in_HSE06": 0.25}, {"nucleus": "⁶⁷Zn", "count": 1, "place_Å": "0.20 0.45 -2.32", "from_the_nearest_atom_with_the_most_spin_Å": 2.69, "neighbours": "3 O at 1.92 to 1.93 Å and 1 S at 2.69 Å", "spin_on_each_atom": {"HSE06": 0.06, "DD-PBE0": 0.06, "r²SCAN": 0.059, "PBEsol": 0.063, "PBEsol on the mesh": 0.064}, "spin_in_its_sphere_in_HSE06": {"s": 0.002, "p": 0.014, "d": 0.011}, "isotropic_a_MHz": {"HSE06": 6.78, "DD-PBE0": 6.87, "r²SCAN": 7.62, "PBEsol": 15.0, "PBEsol on the mesh": 17.3}, "axial_b_MHz": {"HSE06": 4.08, "DD-PBE0": 4.13, "r²SCAN": 4.26, "PBEsol": 4.34, "PBEsol on the mesh": 4.37}, "principal_values_in_HSE06_MHz": [14.9, 3.31, 2.09], "axis_of_b_in_HSE06": "-0.13 -0.16 0.98", "quadrupole_coupling_eQVzz/h_MHz": {"HSE06": 37.1, "DD-PBE0": 37.1, "r²SCAN": 35.9, "PBEsol": 35.2, "PBEsol on the mesh": 35.2}, "η_in_HSE06": 0.12}, {"nucleus": "¹⁷O", "count": 1, "place_Å": "-1.41 1.44 -2.73", "from_the_nearest_atom_with_the_most_spin_Å": 3.7, "neighbours": "4 Zn at 1.93 to 2.01 Å", "spin_on_each_atom": {"HSE06": 0.021, "DD-PBE0": 0.021, "r²SCAN": 0.024, "PBEsol": 0.027, "PBEsol on the mesh": 0.026}, "spin_in_its_sphere_in_HSE06": {"s": 0.001, "p": 0.018}, "isotropic_a_MHz": {"HSE06": -7.05, "DD-PBE0": -6.98, "r²SCAN": -8.32, "PBEsol": -6.64, "PBEsol on the mesh": -7.97}, "core's_part_of_a_in_HSE06_MHz": 2.92, "axial_b_MHz": {"HSE06": -3.55, "DD-PBE0": -3.61, "r²SCAN": -4.12, "PBEsol": -4.27, "PBEsol on the mesh": -4.08}, "principal_values_in_HSE06_MHz": [-14.2, -3.53, -3.47], "axis_of_b_in_HSE06": "0.50 -0.42 0.76", "quadrupole_coupling_eQVzz/h_MHz": {"HSE06": -0.92, "DD-PBE0": -0.92, "r²SCAN": -0.89, "PBEsol": -0.88, "PBEsol on the mesh": -0.87}, "η_in_HSE06": 0.22}, {"nucleus": "¹⁷O", "count": 1, "place_Å": "0.25 -1.39 -2.85", "from_the_nearest_atom_with_the_most_spin_Å": 3.15, "neighbours": "4 Zn at 1.92 to 1.99 Å", "spin_on_each_atom": {"HSE06": 0.02, "DD-PBE0": 0.02, "r²SCAN": 0.022, "PBEsol": 0.022, "PBEsol on the mesh": 0.023}, "spin_in_its_sphere_in_HSE06": {"s": 0.001, "p": 0.017}, "isotropic_a_MHz": {"HSE06": -6.43, "DD-PBE0": -6.34, "r²SCAN": -7.25, "PBEsol": -5.62, "PBEsol on the mesh": -6.29}, "core's_part_of_a_in_HSE06_MHz": 2.79, "axial_b_MHz": {"HSE06": -3.53, "DD-PBE0": -3.56, "r²SCAN": -3.79, "PBEsol": -3.71, "PBEsol on the mesh": -3.72}, "principal_values_in_HSE06_MHz": [-13.5, -3.0, -2.8], "axis_of_b_in_HSE06": "0.03 0.69 0.72", "quadrupole_coupling_eQVzz/h_MHz": {"HSE06": -0.44, "DD-PBE0": -0.44, "r²SCAN": -0.4, "PBEsol": -0.35, "PBEsol on the mesh": -0.36}, "η_in_HSE06": 0.71}, {"nucleus": "⁶⁷Zn", "count": 1, "place_Å": "-1.55 1.42 0.57", "from_the_nearest_atom_with_the_most_spin_Å": 2.42, "neighbours": "3 O at 1.95 to 1.96 Å and 1 S at 2.42 Å", "spin_on_each_atom": {"HSE06": 0.009, "DD-PBE0": 0.009, "r²SCAN": 0.009, "PBEsol": 0.015, "PBEsol on the mesh": 0.015}, "spin_in_its_sphere_in_HSE06": {"s": -0.002, "p": -0.001, "d": 0.005}, "isotropic_a_MHz": {"HSE06": -8.52, "DD-PBE0": -8.4, "r²SCAN": -11.1, "PBEsol": -6.2, "PBEsol on the mesh": -4.79}, "axial_b_MHz": {"HSE06": 0.83, "DD-PBE0": 0.86, "r²SCAN": 1.01, "PBEsol": 1.26, "PBEsol on the mesh": 1.22}, "principal_values_in_HSE06_MHz": [-9.53, -9.18, -6.85], "axis_of_b_in_HSE06": "-0.46 0.37 0.81", "quadrupole_coupling_eQVzz/h_MHz": {"HSE06": 19.3, "DD-PBE0": 19.3, "r²SCAN": 18.9, "PBEsol": 18.9, "PBEsol on the mesh": 18.7}, "η_in_HSE06": 0.15}, {"nucleus": "⁶⁷Zn", "count": 1, "place_Å": "-1.41 -2.22 3.05", "from_the_nearest_atom_with_the_most_spin_Å": 3.57, "neighbours": "4 O at 1.94 to 1.98 Å", "spin_on_each_atom": {"HSE06": 0.005, "DD-PBE0": 0.005, "r²SCAN": 0.008, "PBEsol": 0.011, "PBEsol on the mesh": 0.011}, "spin_in_its_sphere_in_HSE06": {"s": -0.002, "d": 0.006}, "isotropic_a_MHz": {"HSE06": -6.61, "DD-PBE0": -6.32, "r²SCAN": -6.89, "PBEsol": -2.89, "PBEsol on the mesh": -3.06}, "axial_b_MHz": {"HSE06": 0.91, "DD-PBE0": 0.93, "r²SCAN": 1.16, "PBEsol": 1.24, "PBEsol on the mesh": 1.24}, "principal_values_in_HSE06_MHz": [-8.38, -6.66, -4.78], "quadrupole_coupling_eQVzz/h_MHz": {"HSE06": -3.59, "DD-PBE0": -3.58, "r²SCAN": -3.29, "PBEsol": -3.33, "PBEsol on the mesh": -3.33}, "η_in_HSE06": 0.98}], "agreement_between_methods": {"about": "Each is against HSE06. The overlap is 1 − Σ|s − s′|/Σ(|s| + |s′|) over all atoms, and is 1 where their spins are the same. The counts and the mean are over the shells above that have a principal value of 5 MHz or more in HSE06, and the mean is of the changes' sizes, in the principal value whose axis lies nearest to that of HSE06's largest. DD-PBE0 has nearly HSE06's share of exact exchange in this host, so their agreement is little test.", "DD-PBE0": {"overlap_of_the_atoms'_spins": 1.0, "shells_with_the_same_sign_of_a": "8 of 8", "same_strongest_shell": true, "mean_change_in_the_largest_principal_value_percent": 1}, "r²SCAN": {"overlap_of_the_atoms'_spins": 0.96, "shells_with_the_same_sign_of_a": "8 of 8", "same_strongest_shell": true, "mean_change_in_the_largest_principal_value_percent": 11}, "PBEsol": {"overlap_of_the_atoms'_spins": 0.9, "shells_with_the_same_sign_of_a": "8 of 8", "same_strongest_shell": true, "mean_change_in_the_largest_principal_value_percent": 22}}, "host_crystal": {"space_group": "P6_3mc", "primitive_cell_Å": ["3.2354 0.0000 0.0000", "-1.6177 2.8020 0.0000", "0.0000 0.0000 5.2115"], "supercell_matrix": [[2, 4, -1], [1, -3, -1], [-4, -3, -1]], "nearest_image_Å": 12.4}, "run_times": ["a rough start in PBEsol or PBEsol+U, an HSE06 relaxation, and the couplings in HSE06 and then in the three other methods, and in PBEsol on a mesh, in VASP (139 atoms): 4,743 s on 32 vCPUs (AMD EPYC)."]}